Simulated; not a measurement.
{"material": "amorphous Hf₅₇Ta₄₃ oxide", "nominal_atomic_percent": {"Hf": 17.73, "O": 68.9, "Ta": 13.37}, "how_its_cells_were_made": "The learned potential PET-MAD-S 1.6 cooled 6 melts of about 102 atoms (starting temperature 4300 to 4500 K) at 94 to 99 K/ps, with its pressure corrected to DFT's, to 45% of their starting temperature, and then to 300 K in a few ps. VASP, in r²SCAN+rVV10 without spin, then relaxed each glass's atoms and volume at 0 K. Springs kept the hot anions from pairing. So fast a quench leaves more disorder than a real glass has, and the composition may really crystallise or unmix.", "cell": "Number 6 of 6. One cell's values scatter about the glass's.", "atoms_in_the_cell": {"Hf": 18, "O": 71, "Ta": 14}, "structure": {"method": "A learned potential's quench, last relaxed in r²SCAN+rVV10 by our DFT code.", "cubic_cell_side_angstrom": 10.992, "positions_angstrom": {"Hf": [[7.43, 0.72, 10.26], [10.76, 10.81, 3.98], [4.73, 8.24, 5.65], [7.24, 4.57, 2.69], [10.58, 4.48, 8.11], [2.06, 1.52, 2.22], [8.33, 2.12, 6.94], [3.08, 5.36, 7.54], [8.28, 9.54, 2.51], [5.81, 6.97, 8.64], [4.66, 10.18, 9.42], [1.14, 4.78, 2.44], [9.38, 7.58, 8.37], [7.33, 8.23, 0.0], [0.35, 2.7, 5.36], [3.26, 0.19, 4.8], [5.04, 2.84, 8.72], [9.84, 2.33, 1.65]], "O": [[4.14, 3.79, 6.81], [4.66, 9.76, 4.16], [2.69, 9.66, 9.3], [8.09, 2.61, 2.8], [2.96, 9.46, 6.06], [3.17, 1.82, 0.49], [1.37, 7.49, 10.7], [8.69, 0.81, 8.5], [8.19, 5.75, 4.03], [6.34, 8.67, 2.0], [0.19, 1.81, 3.32], [1.74, 10.76, 3.44], [5.46, 10.9, 0.31], [6.65, 8.64, 5.68], [6.58, 4.84, 6.01], [0.68, 1.84, 0.73], [9.25, 0.49, 2.55], [8.04, 10.15, 0.49], [10.6, 2.32, 7.37], [2.1, 6.88, 6.52], [2.35, 3.28, 2.91], [0.37, 10.35, 5.88], [6.52, 10.79, 8.75], [6.01, 4.79, 8.93], [1.45, 1.42, 9.07], [9.16, 4.01, 6.33], [0.78, 9.67, 0.68], [1.77, 4.46, 0.42], [7.62, 6.71, 7.41], [0.01, 4.49, 4.32], [4.66, 6.56, 6.89], [10.37, 4.16, 1.85], [6.36, 2.55, 7.27], [3.87, 8.96, 1.7], [0.5, 6.68, 2.01], [3.81, 6.41, 9.23], [6.18, 6.04, 1.82], [2.09, 5.9, 3.96], [9.2, 1.64, 10.82], [10.76, 10.69, 9.37], [3.93, 0.79, 2.8], [7.21, 6.4, 10.22], [10.02, 8.19, 10.27], [5.26, 8.95, 7.72], [10.13, 6.26, 6.75], [7.41, 0.32, 6.15], [8.72, 10.13, 4.38], [6.56, 2.56, 10.08], [9.62, 1.45, 5.17], [7.31, 2.53, 5.09], [7.9, 4.21, 0.72], [4.7, 1.52, 5.25], [4.57, 7.07, 3.96], [1.22, 4.4, 6.55], [5.63, 3.91, 3.7], [9.04, 9.07, 7.01], [8.76, 3.33, 8.72], [4.23, 1.08, 8.94], [7.64, 8.56, 8.99], [9.35, 5.62, 9.24], [3.26, 3.85, 9.3], [10.36, 9.2, 2.72], [1.92, 1.62, 5.42], [5.41, 8.31, 10.29], [1.34, 5.54, 8.85], [0.44, 8.38, 8.1], [3.48, 6.3, 1.12], [0.35, 7.85, 4.98], [6.72, 0.06, 2.96], [8.76, 7.75, 1.5], [0.12, 3.36, 9.74]], "Ta": [[7.3, 9.69, 7.15], [4.77, 7.23, 2.15], [0.84, 5.97, 5.26], [5.01, 10.38, 2.16], [0.95, 9.34, 9.83], [2.42, 6.0, 10.47], [5.48, 3.2, 5.47], [7.95, 1.03, 4.09], [7.69, 4.51, 9.9], [10.7, 8.07, 1.18], [2.03, 2.67, 10.31], [8.2, 5.6, 5.92], [1.17, 8.79, 6.38], [10.42, 1.57, 9.21]]}}, "density": {"method": "The volume that VASP's r²SCAN+rVV10 gave after the learned potential's quench.", "known_error": "It was 4% from the measured density (root mean square) in 45 oxide glasses and dense films.", "g_per_cm3": 8.6}, "thermal_conductivity": {"method": "Calculated by the harmonic theory of Allen and Feldman, in r²SCAN+rVV10 without spin, by our plane-wave PAW DFT code. That relaxed the cell's atoms again at its volume, to 0.003 eV/Å, and found its force constants by perturbation theory, at 500 eV and Γ. They were interpolated to 4×4×4 wavevectors, with the long-ranged forces of the Born charges. A mode's diffusivity sums its couplings to the others by the heat flux, and we gave that sum's delta function a Gaussian's standard deviation of 1.1 meV, which is four spacings of the lower half of the modes. The modes have Bose–Einstein statistics, and the structure is frozen at every temperature. Anharmonicity, the long free paths of sound waves, any electrons' heat and a film's interfaces are left out.", "known_error": "It usually reads low, and it failed its check on films. For about 55 bulk oxide glasses at room temperature, it gave a median 0.8 of the measured value, and 0.65 to 1.1 for eight in ten. About a quarter of those were measured as diffusivities, which we multiplied by our own heat capacities. For 19 oxide and nitride films the median was 0.8 too, but that range was 0.5 to 1.6, and it predicted the changes between one laboratory's films no better than assuming none. In–Zn and In–Ga–Zn oxides read 0.45 to 0.75, and no oxide of Hf or Zr could be checked. Other temperatures are nearly unchecked, and the cold values can be much lower still, as Si₃N₄'s was at 100 K.", "at_300_k_w_per_m_k": 0.74, "along_x_y_and_z_at_300_k_w_per_m_k": [0.724, 0.753, 0.742], "by_temperature_w_per_m_k": {"100 K": 0.36, "150 K": 0.496, "200 K": 0.601, "250 K": 0.681, "300 K": 0.74, "400 K": 0.816, "500 K": 0.859, "600 K": 0.886}}, "dielectric_response": {"method": "Perturbation theory in r²SCAN+rVV10 by our DFT code, on a shifted 2×2×2 mesh, with the ions' part from the harmonic modes at Γ. One soft mode can dominate that part in a cell.", "known_error": "These weren't themselves checked against measurements. In 356 oxide cells both constants were a median 2% above those of a method in VASP, whose static constant erred by about 25% against measured oxides. That one was 1.6 to 1.8 times too high for five of nine films with much La or Zr, and only 0.4 to 0.6 of the four highest measured constants, those of Nb₂O₅, SrTa₂O₆, LaLuO₃ and a bismuth borate.", "electronic_dielectric_constant": 4.32, "static_dielectric_constant": 17.5, "mean_born_charges_e": {"Hf": 5.08, "O": -2.43, "Ta": 5.8}}, "run_times": ["r²SCAN+rVV10 relaxation, perturbation theory with a field and Allen–Feldman sums in our DFT code (103 atoms): 915 s on 16 vCPUs (AMD EPYC)."]}